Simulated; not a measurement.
{"material": "amorphous Pr₀.₈Be₀.₂O₀.₈₅N₀.₃₇ on GaN", "family": "amorphous insulators on GaN and silicon carbide", "design": {"channel": "GaN", "host": "Pr", "guest": "Be", "share": 0.2, "nitrogen": 0.3}, "what": "one periodic stack of amorphous Pr₀.₈Be₀.₂O₀.₈₅N₀.₃₇ and GaN(0001), with two interfaces", "formula": "Be10Ga120Pr40H18N140O49", "method": "Quenched from the melt with the learned potential PET-MAD, and partly relaxed in r²SCAN (our DFT code) with the channel's inner planes held. The barriers use this stack's line-up, HSE06 edges for the channel, and dielectric-dependent PBE0 edges for the vibrating glass. The channel is two mirrored halves, whose backs are capped with hydrogen and face each other across a gap.", "check_against_measurements": {"summary": "Barriers for holes were compared with 18 photoemission values from three groups, mostly of simple oxides on GaN. A change of insulator within one group's values was 0.63 eV off, against 1.03 eV for predicting no change, but among the metal oxides alone it was hardly better than predicting no change. Barriers for electrons failed the same check (1.6 eV off, no better than no change), and oxynitrides, the interface's own dipole and the other properties are unchecked.", "properties": {"barrier for holes": {"bar": "missed, with an error in a change of 0.63 eV, where 0.5 was allowed and predicting no change gives 1.03", "least_change_taken_as_resolved": "0.65 eV"}}, "failed": {"barrier for electrons": "an error in a change of 1.63 eV, against a bar of 0.50 and 1.60 for predicting no change"}}, "known_limit": "Against 12 measured cases on GaN and SiC, ten of this method's conduction edges were within about 0.8 eV, as often high as low. MgO's was about 3 eV too low, and that of an oxide of Al and Ti 1.5 eV too high. So a change in the barrier for electrons between insulators was no better than predicting none. Where our DFT code holds a lanthanide's 4f shell in the core, it uses pslibrary's PAW files with an added f projector. That projector was set by agreement with VASP, so a repeat in VASP isn't wholly independent.", "caveats": ["The learned potential treated Pr as La. DFT has Pr with its 4f shell in the core, so the edges leave out any 4f levels.", "By our own rule, a cell is partly crystallised if its cations' strongest Bragg peak is over half a perfect crystal's. Glassy ones have 0.15 to 0.4 of it, and some lie between.", "The hybrid's gaps of these glasses can miss those of real films by about 2 eV either way. Silica's is 9.9 eV against a measured 8.9 (Afanas'ev and Stesmans, 2000), and MgO's barriers on GaN are 2.3 eV for holes and 0.1 for electrons, against a measured 1.2 and 2.8 (Supardan and colleagues, 2019)."], "quench_ps": 13.8, "partly_crystallised": false, "strongest_bragg_peak_of_the_cations": 0.218, "barriers_ev": {"electrons": 0.923, "holes": -0.861}, "r2scan_gap_at_one_k_point_ev": 1.056, "largest_force_left_ev_angstrom": 0.56, "structure_from_learned_potential": {"lattice_angstrom": [[9.567, 5.524, 0.0], [-9.567, 5.524, 0.0], [0.0, 0.0, 50.545]], "sites_fractional": [["Ga", 0.9875, 0.4956, 0.5561], ["Ga", 0.168, 0.8306, 0.5475], ["Ga", 0.9996, 0.0017, 0.5541], ["Ga", 0.1709, 0.3235, 0.5585], ["Ga", 0.3468, 0.6722, 0.56], ["Ga", 0.3284, 0.1608, 0.554], ["Ga", 0.5002, 0.4978, 0.549], ["Ga", 0.6717, 0.8353, 0.5554], ["Ga", 0.514, 0.005, 0.5545], ["Ga", 0.6616, 0.3429, 0.5584], ["Ga", 0.8362, 0.6709, 0.5526], ["Ga", 0.8395, 0.1692, 0.5578], ["N", 0.1685, 0.6617, 0.5448], ["N", 0.3397, 0.9979, 0.5429], ["N", 0.1662, 0.1638, 0.5413], ["N", 0.3321, 0.4994, 0.5436], ["N", 0.5027, 0.8337, 0.5425], ["N", 0.4933, 0.3273, 0.5416], ["N", 0.6662, 0.6664, 0.5415], ["N", 0.835, 0.0018, 0.5416], ["N", 0.6732, 0.1782, 0.5436], ["N", 0.829, 0.5014, 0.5419], ["N", 0.005, 0.8374, 0.5407], ["N", 0.0062, 0.3357, 0.5445], ["Ga", 0.1671, 0.6629, 0.5039], ["Ga", 0.3364, 0.0016, 0.5028], ["Ga", 0.1662, 0.1671, 0.5033], ["Ga", 0.3307, 0.4994, 0.5041], ["Ga", 0.5, 0.8327, 0.504], ["Ga", 0.5003, 0.3317, 0.5028], ["Ga", 0.6672, 0.6682, 0.5026], ["Ga", 0.8332, 0.001, 0.5036], ["Ga", 0.6691, 0.1695, 0.5046], ["Ga", 0.8324, 0.499, 0.5036], ["Ga", 0.9993, 0.8346, 0.5021], ["Ga", 0.0007, 0.3324, 0.5051], ["N", 0.0, 0.5, 0.4911], ["N", 0.1667, 0.8333, 0.4911], ["N", 0.0, 0.0, 0.4911], ["N", 0.1667, 0.3333, 0.4911], ["N", 0.3333, 0.6667, 0.4911], ["N", 0.3333, 0.1667, 0.4911], ["N", 0.5, 0.5, 0.4911], ["N", 0.6667, 0.8333, 0.4911], ["N", 0.5, 0.0, 0.4911], ["N", 0.6667, 0.3333, 0.4911], ["N", 0.8333, 0.6667, 0.4911], ["N", 0.8333, 0.1667, 0.4911], ["Ga", 0.0, 0.5, 0.4523], ["Ga", 0.1667, 0.8333, 0.4523], ["Ga", 0.0, 0.0, 0.4523], ["Ga", 0.1667, 0.3333, 0.4523], ["Ga", 0.3333, 0.6667, 0.4523], ["Ga", 0.3333, 0.1667, 0.4523], ["Ga", 0.5, 0.5, 0.4523], ["Ga", 0.6667, 0.8333, 0.4523], ["Ga", 0.5, 0.0, 0.4523], ["Ga", 0.6667, 0.3333, 0.4523], ["Ga", 0.8333, 0.6667, 0.4523], ["Ga", 0.8333, 0.1667, 0.4523], ["N", 0.1667, 0.6667, 0.4397], ["N", 0.3333, 1.0, 0.4397], ["N", 0.1667, 0.1667, 0.4397], ["N", 0.3333, 0.5, 0.4397], ["N", 0.5, 0.8333, 0.4397], ["N", 0.5, 0.3333, 0.4397], ["N", 0.6667, 0.6667, 0.4397], ["N", 0.8333, 1.0, 0.4397], ["N", 0.6667, 0.1667, 0.4397], ["N", 0.8333, 0.5, 0.4397], ["N", 0.0, 0.8333, 0.4397], ["N", 1.0, 0.3333, 0.4397], ["Ga", 0.1667, 0.6667, 0.4009], ["Ga", 0.3333, 1.0, 0.4009], ["Ga", 0.1667, 0.1667, 0.4009], ["Ga", 0.3333, 0.5, 0.4009], ["Ga", 0.5, 0.8333, 0.4009], ["Ga", 0.5, 0.3333, 0.4009], ["Ga", 0.6667, 0.6667, 0.4009], ["Ga", 0.8333, 1.0, 0.4009], ["Ga", 0.6667, 0.1667, 0.4009], ["Ga", 0.8333, 0.5, 0.4009], ["Ga", 0.0, 0.8333, 0.4009], ["Ga", 1.0, 0.3333, 0.4009], ["N", 0.0, 0.5, 0.3883], ["N", 0.1667, 0.8333, 0.3883], ["N", 0.0, 0.0, 0.3883], ["N", 0.1667, 0.3333, 0.3883], ["N", 0.3333, 0.6667, 0.3883], ["N", 0.3333, 0.1667, 0.3883], ["N", 0.5, 0.5, 0.3883], ["N", 0.6667, 0.8333, 0.3883], ["N", 0.5, 0.0, 0.3883], ["N", 0.6667, 0.3333, 0.3883], ["N", 0.8333, 0.6667, 0.3883], ["N", 0.8333, 0.1667, 0.3883], ["Ga", 0.0, 0.5, 0.3496], ["Ga", 0.1667, 0.8333, 0.3496], ["Ga", 0.0, 0.0, 0.3496], ["Ga", 0.1667, 0.3333, 0.3496], ["Ga", 0.3333, 0.6667, 0.3496], ["Ga", 0.3333, 0.1667, 0.3496], ["Ga", 0.5, 0.5, 0.3496], ["Ga", 0.6667, 0.8333, 0.3496], ["Ga", 0.5, 0.0, 0.3496], ["Ga", 0.6667, 0.3333, 0.3496], ["Ga", 0.8333, 0.6667, 0.3496], ["Ga", 0.8333, 0.1667, 0.3496], ["N", 0.1667, 0.6667, 0.3369], ["N", 0.3333, 1.0, 0.3369], ["N", 0.1667, 0.1667, 0.3369], ["N", 0.3333, 0.5, 0.3369], ["N", 0.5, 0.8333, 0.3369], ["N", 0.5, 0.3333, 0.3369], ["N", 0.6667, 0.6667, 0.3369], ["N", 0.8333, 1.0, 0.3369], ["N", 0.6667, 0.1667, 0.3369], ["N", 0.8333, 0.5, 0.3369], ["N", 0.0, 0.8333, 0.3369], ["N", 1.0, 0.3333, 0.3369], ["H", 0.3333, 1.0, 0.3167], ["H", 0.1667, 0.1667, 0.3167], ["H", 0.3333, 0.5, 0.3167], ["H", 0.5, 0.8333, 0.3167], ["H", 0.6667, 0.6667, 0.3167], ["H", 0.6667, 0.1667, 0.3167], ["H", 0.8333, 0.5, 0.3167], ["H", 0.0, 0.8333, 0.3167], ["H", 1.0, 0.3333, 0.3167], ["Ga", 0.0172, 0.4981, 0.0], ["Ga", 0.1721, 0.8338, 0.9987], ["Ga", 0.0011, 0.9963, 0.0098], ["Ga", 0.1603, 0.347, 0.0001], ["Ga", 0.3136, 0.6385, 0.9975], ["Ga", 0.3319, 0.1755, 0.9978], ["Ga", 0.4976, 0.5106, 0.9983], ["Ga", 0.6618, 0.8215, 0.0096], ["Ga", 0.502, 0.9925, 0.9987], ["Ga", 0.674, 0.3318, 0.9979], ["Ga", 0.8391, 0.6682, 0.9964], ["Ga", 0.8327, 0.1608, 0.9997], ["N", 0.1709, 0.6715, 0.0133], ["N", 0.3381, 0.0062, 0.0106], ["N", 0.1628, 0.1732, 0.0117], ["N", 0.3328, 0.4935, 0.0149], ["N", 0.4908, 0.8194, 0.0116], ["N", 0.5054, 0.3397, 0.0097], ["N", 0.6723, 0.6607, 0.0141], ["N", 0.8297, 0.9934, 0.0138], ["N", 0.6657, 0.1609, 0.0116], ["N", 0.8429, 0.5007, 0.0103], ["N", 0.0046, 0.831, 0.013], ["N", 0.989, 0.323, 0.015], ["Ga", 0.1673, 0.6671, 0.0515], ["Ga", 0.3338, 0.001, 0.0502], ["Ga", 0.1702, 0.1717, 0.052], ["Ga", 0.3341, 0.5003, 0.0522], ["Ga", 0.4948, 0.8313, 0.0517], ["Ga", 0.5016, 0.335, 0.0499], ["Ga", 0.6672, 0.662, 0.0525], ["Ga", 0.8327, 0.0019, 0.0537], ["Ga", 0.6665, 0.1668, 0.0508], ["Ga", 0.8351, 0.4996, 0.05], ["Ga", 0.0003, 0.8286, 0.0522], ["Ga", 0.999, 0.3328, 0.0524], ["N", 0.0, 0.5, 0.064], ["N", 0.1667, 0.8333, 0.064], ["N", 0.0, 0.0, 0.064], ["N", 0.1667, 0.3333, 0.064], ["N", 0.3333, 0.6667, 0.064], ["N", 0.3333, 0.1667, 0.064], ["N", 0.5, 0.5, 0.064], ["N", 0.6667, 0.8333, 0.064], ["N", 0.5, 0.0, 0.064], ["N", 0.6667, 0.3333, 0.064], ["N", 0.8333, 0.6667, 0.064], ["N", 0.8333, 0.1667, 0.064], ["Ga", 0.0, 0.5, 0.1028], ["Ga", 0.1667, 0.8333, 0.1028], ["Ga", 0.0, 0.0, 0.1028], ["Ga", 0.1667, 0.3333, 0.1028], ["Ga", 0.3333, 0.6667, 0.1028], ["Ga", 0.3333, 0.1667, 0.1028], ["Ga", 0.5, 0.5, 0.1028], ["Ga", 0.6667, 0.8333, 0.1028], ["Ga", 0.5, 0.0, 0.1028], ["Ga", 0.6667, 0.3333, 0.1028], ["Ga", 0.8333, 0.6667, 0.1028], ["Ga", 0.8333, 0.1667, 0.1028], ["N", 0.1667, 0.6667, 0.1154], ["N", 0.3333, 1.0, 0.1154], ["N", 0.1667, 0.1667, 0.1154], ["N", 0.3333, 0.5, 0.1154], ["N", 0.5, 0.8333, 0.1154], ["N", 0.5, 0.3333, 0.1154], ["N", 0.6667, 0.6667, 0.1154], ["N", 0.8333, 1.0, 0.1154], ["N", 0.6667, 0.1667, 0.1154], ["N", 0.8333, 0.5, 0.1154], ["N", 0.0, 0.8333, 0.1154], ["N", 1.0, 0.3333, 0.1154], ["Ga", 0.1667, 0.6667, 0.1541], ["Ga", 0.3333, 1.0, 0.1541], ["Ga", 0.1667, 0.1667, 0.1541], ["Ga", 0.3333, 0.5, 0.1541], ["Ga", 0.5, 0.8333, 0.1541], ["Ga", 0.5, 0.3333, 0.1541], ["Ga", 0.6667, 0.6667, 0.1541], ["Ga", 0.8333, 1.0, 0.1541], ["Ga", 0.6667, 0.1667, 0.1541], ["Ga", 0.8333, 0.5, 0.1541], ["Ga", 0.0, 0.8333, 0.1541], ["Ga", 1.0, 0.3333, 0.1541], ["N", 0.0, 0.5, 0.1668], ["N", 0.1667, 0.8333, 0.1668], ["N", 0.0, 0.0, 0.1668], ["N", 0.1667, 0.3333, 0.1668], ["N", 0.3333, 0.6667, 0.1668], ["N", 0.3333, 0.1667, 0.1668], ["N", 0.5, 0.5, 0.1668], ["N", 0.6667, 0.8333, 0.1668], ["N", 0.5, 0.0, 0.1668], ["N", 0.6667, 0.3333, 0.1668], ["N", 0.8333, 0.6667, 0.1668], ["N", 0.8333, 0.1667, 0.1668], ["Ga", 0.0, 0.5, 0.2055], ["Ga", 0.1667, 0.8333, 0.2055], ["Ga", 0.0, 0.0, 0.2055], ["Ga", 0.1667, 0.3333, 0.2055], ["Ga", 0.3333, 0.6667, 0.2055], ["Ga", 0.3333, 0.1667, 0.2055], ["Ga", 0.5, 0.5, 0.2055], ["Ga", 0.6667, 0.8333, 0.2055], ["Ga", 0.5, 0.0, 0.2055], ["Ga", 0.6667, 0.3333, 0.2055], ["Ga", 0.8333, 0.6667, 0.2055], ["Ga", 0.8333, 0.1667, 0.2055], ["N", 0.1667, 0.6667, 0.2182], ["N", 0.3333, 1.0, 0.2182], ["N", 0.1667, 0.1667, 0.2182], ["N", 0.3333, 0.5, 0.2182], ["N", 0.5, 0.8333, 0.2182], ["N", 0.5, 0.3333, 0.2182], ["N", 0.6667, 0.6667, 0.2182], ["N", 0.8333, 1.0, 0.2182], ["N", 0.6667, 0.1667, 0.2182], ["N", 0.8333, 0.5, 0.2182], ["N", 0.0, 0.8333, 0.2182], ["N", 1.0, 0.3333, 0.2182], ["H", 0.3333, 1.0, 0.2384], ["H", 0.1667, 0.1667, 0.2384], ["H", 0.3333, 0.5, 0.2384], ["H", 0.5, 0.8333, 0.2384], ["H", 0.6667, 0.6667, 0.2384], ["H", 0.6667, 0.1667, 0.2384], ["H", 0.8333, 0.5, 0.2384], ["H", 0.0, 0.8333, 0.2384], ["H", 1.0, 0.3333, 0.2384], ["Pr", 0.3679, 0.0321, 0.9416], ["Pr", 0.6283, 0.49, 0.943], ["O", 0.9271, 0.1465, 0.7807], ["N", 0.3713, 0.665, 0.5974], ["N", 0.6306, 0.3801, 0.594], ["O", 0.5543, 0.8369, 0.7679], ["Pr", 0.7924, 0.6091, 0.8218], ["O", 0.4173, 0.213, 0.8546], ["O", 0.4012, 0.9644, 0.8433], ["O", 0.297, 0.1773, 0.9623], ["O", 0.7359, 0.1, 0.6545], ["O", 0.8127, 0.9165, 0.9191], ["Pr", 0.6129, 0.0692, 0.7594], ["Pr", 0.2937, 0.4789, 0.932], ["Pr", 0.8537, 0.2957, 0.8071], ["N", 0.6271, 0.1025, 0.8052], ["O", 0.1573, 0.9539, 0.8231], ["Pr", 0.529, 0.1283, 0.6828], ["Be", 0.1231, 0.6705, 0.6474], ["Pr", 0.0097, 0.6575, 0.7542], ["O", 0.8142, 0.2959, 0.8958], ["Pr", 0.0367, 0.8681, 0.6657], ["N", 0.0176, 0.8885, 0.7463], ["Pr", 0.429, 0.8277, 0.8786], ["O", 0.3999, 0.424, 0.6665], ["O", 0.9778, 0.0494, 0.6824], ["Pr", 0.4093, 0.6277, 0.6537], ["Pr", 0.2214, 0.2224, 0.685], ["Be", 0.5388, 0.7018, 0.6021], ["O", 0.5457, 0.0097, 0.5918], ["Pr", 0.7319, 0.961, 0.6902], ["O", 0.4788, 0.5744, 0.7359], ["Be", 0.4113, 0.0685, 0.8649], ["Pr", 0.6075, 0.8257, 0.946], ["O", 0.1654, 0.1155, 0.6354], ["O", 0.6949, 0.3324, 0.9609], ["O", 0.7768, 0.4091, 0.8441], ["Pr", 0.3423, 0.9697, 0.6148], ["O", 0.7732, 0.5732, 0.906], ["Pr", 0.4151, 0.3274, 0.62], ["N", 0.9918, 0.7166, 0.8545], ["N", 0.4066, 0.0523, 0.8959], ["N", 0.7176, 0.3524, 0.7001], ["O", 0.9545, 0.4851, 0.5924], ["Be", 0.6794, 0.9878, 0.5947], ["O", 0.2195, 0.8263, 0.649], ["O", 0.2912, 0.1203, 0.5898], ["O", 0.9996, 0.999, 0.5911], ["N", 0.6866, 0.8442, 0.5932], ["N", 0.4857, 0.2186, 0.7626], ["Pr", 0.1975, 0.7584, 0.8173], ["Be", 0.0606, 0.883, 0.8485], ["N", 0.3435, 0.6758, 0.8396], ["Pr", 0.379, 0.7236, 0.7314], ["O", 0.9644, 0.6228, 0.6488], ["N", 0.4869, 0.1636, 0.6386], ["Pr", 0.6851, 0.7305, 0.7686], ["Pr", 0.8666, 0.1209, 0.8793], ["Pr", 0.9856, 0.4962, 0.8693], ["O", 0.2075, 0.2138, 0.7325], ["Pr", 0.2723, 0.0158, 0.7396], ["Pr", 0.4129, 0.1343, 0.8115], ["Pr", 0.1406, 0.4749, 0.6077], ["O", 0.5514, 0.5953, 0.622], ["Pr", 0.01, 0.7276, 0.9289], ["O", 0.868, 0.1483, 0.9642], ["Pr", 0.3971, 0.381, 0.7658], ["N", 0.5413, 0.551, 0.7996], ["Be", 0.9078, 0.8081, 0.7226], ["Be", 0.8499, 0.8543, 0.5999], ["O", 0.868, 0.8449, 0.6335], ["Pr", 0.5958, 0.8825, 0.8204], ["Pr", 0.6538, 0.5459, 0.7088], ["O", 0.4532, 0.9629, 0.7218], ["O", 0.1804, 0.8297, 0.9624], ["Pr", 0.0103, 0.0565, 0.9456], ["N", 0.4884, 0.5797, 0.9635], ["O", 0.1269, 0.976, 0.9203], ["O", 0.2747, 0.2629, 0.8057], ["O", 0.774, 0.3237, 0.7535], ["N", 0.8233, 0.1425, 0.595], ["N", 0.1799, 0.2924, 0.5963], ["Pr", 0.959, 0.5106, 0.6896], ["O", 0.4346, 0.7072, 0.9176], ["O", 0.7831, 0.1448, 0.72], ["Pr", 0.7868, 0.7764, 0.8793], ["O", 0.507, 0.7636, 0.6879], ["O", 0.5185, 0.9656, 0.9628], ["O", 0.7734, 0.825, 0.722], ["O", 0.0543, 0.5432, 0.9139], ["N", 0.9746, 0.254, 0.842], ["O", 0.6882, 0.51, 0.752], ["Pr", 0.7113, 0.2431, 0.6171], ["Pr", 0.9726, 0.0854, 0.7415], ["N", 0.6645, 0.9036, 0.8659], ["N", 0.152, 0.4802, 0.9729], ["Pr", 0.7737, 0.5896, 0.6206], ["O", 0.1603, 0.553, 0.6524], ["O", 0.2905, 0.0701, 0.6929], ["N", 0.8366, 0.6905, 0.96], ["O", 0.4213, 0.3736, 0.9086], ["O", 0.8008, 0.8418, 0.8102], ["O", 0.8581, 0.7256, 0.5871], ["Pr", 0.8959, 0.3422, 0.9385], ["Be", 0.7663, 0.2806, 0.7234], ["O", 0.2394, 0.8147, 0.7693], ["Pr", 0.4015, 0.4854, 0.8346], ["Pr", 0.6233, 0.3668, 0.8795], ["Pr", 0.2375, 0.1547, 0.89], ["O", 0.1297, 0.5984, 0.7227], ["O", 0.9715, 0.5781, 0.7983], ["Pr", 0.9304, 0.0875, 0.6307], ["Pr", 0.0311, 0.0871, 0.8161], ["Be", 0.6477, 0.3523, 0.7564], ["N", 0.9061, 0.6891, 0.7026], ["Be", 0.1547, 0.1255, 0.6015], ["O", 0.0142, 0.9862, 0.8627], ["O", 0.6263, 0.5609, 0.857], ["O", 0.079, 0.2304, 0.9155]]}, "structure_after_r2scan": {"lattice_angstrom": [[9.567, 5.524, 0.0], [-9.567, 5.524, 0.0], [0.0, 0.0, 50.545]], "sites_fractional": [["Ga", 0.9886, 0.4959, 0.5561], ["Ga", 0.1678, 0.8317, 0.548], ["Ga", 0.0009, 0.0042, 0.5542], ["Ga", 0.1709, 0.3269, 0.5588], ["Ga", 0.3489, 0.674, 0.56], ["Ga", 0.3292, 0.1635, 0.5544], ["Ga", 0.503, 0.4982, 0.5514], ["Ga", 0.6734, 0.8379, 0.5558], ["Ga", 0.5128, 0.0064, 0.5551], ["Ga", 0.662, 0.3469, 0.5588], ["Ga", 0.8371, 0.6722, 0.5536], ["Ga", 0.8391, 0.1713, 0.5579], ["N", 0.1695, 0.6633, 0.5447], ["N", 0.3393, 0.9996, 0.543], ["N", 0.1673, 0.1664, 0.5415], ["N", 0.3352, 0.5011, 0.5439], ["N", 0.5044, 0.8365, 0.5426], ["N", 0.4939, 0.3286, 0.5415], ["N", 0.6673, 0.6678, 0.542], ["N", 0.836, 0.0036, 0.5416], ["N", 0.672, 0.1798, 0.5437], ["N", 0.8306, 0.5038, 0.542], ["N", 0.0051, 0.8389, 0.5408], ["N", 0.006, 0.3365, 0.544], ["Ga", 0.1672, 0.6631, 0.5042], ["Ga", 0.3365, 0.0019, 0.5032], ["Ga", 0.1663, 0.1675, 0.5036], ["Ga", 0.3319, 0.4995, 0.5047], ["Ga", 0.5002, 0.8331, 0.5043], ["Ga", 0.5002, 0.3323, 0.5032], ["Ga", 0.6668, 0.6678, 0.5033], ["Ga", 0.8332, 0.0011, 0.5038], ["Ga", 0.6689, 0.1698, 0.505], ["Ga", 0.8324, 0.4993, 0.5039], ["Ga", 0.9992, 0.8346, 0.5025], ["Ga", 0.0007, 0.3324, 0.5051], ["N", 0.0, 0.5, 0.4911], ["N", 0.1667, 0.8333, 0.4911], ["N", 0.0, 0.0, 0.4911], ["N", 0.1667, 0.3333, 0.4911], ["N", 0.3333, 0.6667, 0.4911], ["N", 0.3333, 0.1667, 0.4911], ["N", 0.5, 0.5, 0.4911], ["N", 0.6667, 0.8333, 0.4911], ["N", 0.5, 0.0, 0.4911], ["N", 0.6667, 0.3333, 0.4911], ["N", 0.8333, 0.6667, 0.4911], ["N", 0.8333, 0.1667, 0.4911], ["Ga", 0.0, 0.5, 0.4523], ["Ga", 0.1667, 0.8333, 0.4523], ["Ga", 0.0, 0.0, 0.4523], ["Ga", 0.1667, 0.3333, 0.4523], ["Ga", 0.3333, 0.6667, 0.4523], ["Ga", 0.3333, 0.1667, 0.4523], ["Ga", 0.5, 0.5, 0.4523], ["Ga", 0.6667, 0.8333, 0.4523], ["Ga", 0.5, 0.0, 0.4523], ["Ga", 0.6667, 0.3333, 0.4523], ["Ga", 0.8333, 0.6667, 0.4523], ["Ga", 0.8333, 0.1667, 0.4523], ["N", 0.1667, 0.6667, 0.4397], ["N", 0.3333, 1.0, 0.4397], ["N", 0.1667, 0.1667, 0.4397], ["N", 0.3333, 0.5, 0.4397], ["N", 0.5, 0.8333, 0.4397], ["N", 0.5, 0.3333, 0.4397], ["N", 0.6667, 0.6667, 0.4397], ["N", 0.8333, 1.0, 0.4397], ["N", 0.6667, 0.1667, 0.4397], ["N", 0.8333, 0.5, 0.4397], ["N", 0.0, 0.8333, 0.4397], ["N", 1.0, 0.3333, 0.4397], ["Ga", 0.1667, 0.6667, 0.4009], ["Ga", 0.3333, 1.0, 0.4009], ["Ga", 0.1667, 0.1667, 0.4009], ["Ga", 0.3333, 0.5, 0.4009], ["Ga", 0.5, 0.8333, 0.4009], ["Ga", 0.5, 0.3333, 0.4009], ["Ga", 0.6667, 0.6667, 0.4009], ["Ga", 0.8333, 1.0, 0.4009], ["Ga", 0.6667, 0.1667, 0.4009], ["Ga", 0.8333, 0.5, 0.4009], ["Ga", 0.0, 0.8333, 0.4009], ["Ga", 1.0, 0.3333, 0.4009], ["N", 0.0, 0.5, 0.3883], ["N", 0.1667, 0.8333, 0.3883], ["N", 0.0, 0.0, 0.3883], ["N", 0.1667, 0.3333, 0.3883], ["N", 0.3333, 0.6667, 0.3883], ["N", 0.3333, 0.1667, 0.3883], ["N", 0.5, 0.5, 0.3883], ["N", 0.6667, 0.8333, 0.3883], ["N", 0.5, 0.0, 0.3883], ["N", 0.6667, 0.3333, 0.3883], ["N", 0.8333, 0.6667, 0.3883], ["N", 0.8333, 0.1667, 0.3883], ["Ga", 0.0, 0.5, 0.3496], ["Ga", 0.1667, 0.8333, 0.3496], ["Ga", 0.0, 0.0, 0.3496], ["Ga", 0.1667, 0.3333, 0.3496], ["Ga", 0.3333, 0.6667, 0.3496], ["Ga", 0.3333, 0.1667, 0.3496], ["Ga", 0.5, 0.5, 0.3496], ["Ga", 0.6667, 0.8333, 0.3496], ["Ga", 0.5, 0.0, 0.3496], ["Ga", 0.6667, 0.3333, 0.3496], ["Ga", 0.8333, 0.6667, 0.3496], ["Ga", 0.8333, 0.1667, 0.3496], ["N", 0.1667, 0.6667, 0.3369], ["N", 0.3333, 1.0, 0.3369], ["N", 0.1667, 0.1667, 0.3369], ["N", 0.3333, 0.5, 0.3369], ["N", 0.5, 0.8333, 0.3369], ["N", 0.5, 0.3333, 0.3369], ["N", 0.6667, 0.6667, 0.3369], ["N", 0.8333, 1.0, 0.3369], ["N", 0.6667, 0.1667, 0.3369], ["N", 0.8333, 0.5, 0.3369], ["N", 0.0, 0.8333, 0.3369], ["N", 1.0, 0.3333, 0.3369], ["H", 0.3333, 1.0, 0.3167], ["H", 0.1667, 0.1667, 0.3167], ["H", 0.3333, 0.5, 0.3167], ["H", 0.5, 0.8333, 0.3167], ["H", 0.6667, 0.6667, 0.3167], ["H", 0.6667, 0.1667, 0.3167], ["H", 0.8333, 0.5, 0.3167], ["H", 0.0, 0.8333, 0.3167], ["H", 1.0, 0.3333, 0.3167], ["Ga", 0.0181, 0.4969, 0.9991], ["Ga", 0.1685, 0.8268, 0.9986], ["Ga", 0.0031, 0.9963, 0.0081], ["Ga", 0.1551, 0.3438, 0.9992], ["Ga", 0.3238, 0.6333, 0.9941], ["Ga", 0.3412, 0.1779, 0.9975], ["Ga", 0.4926, 0.5109, 0.0], ["Ga", 0.6651, 0.8229, 0.0074], ["Ga", 0.4999, 0.9946, 0.9985], ["Ga", 0.6762, 0.3395, 0.9971], ["Ga", 0.8349, 0.6743, 0.9954], ["Ga", 0.829, 0.162, 0.0], ["N", 0.1772, 0.6682, 0.0123], ["N", 0.3343, 0.0032, 0.0106], ["N", 0.1665, 0.1725, 0.0101], ["N", 0.3248, 0.4882, 0.0154], ["N", 0.4969, 0.825, 0.0114], ["N", 0.5086, 0.344, 0.0107], ["N", 0.6689, 0.6604, 0.0145], ["N", 0.8327, 0.9954, 0.0134], ["N", 0.6633, 0.1656, 0.0114], ["N", 0.8461, 0.5071, 0.0097], ["N", 0.0041, 0.8304, 0.0131], ["N", 0.9867, 0.3217, 0.0152], ["Ga", 0.1687, 0.6666, 0.0504], ["Ga", 0.3331, 0.0003, 0.0499], ["Ga", 0.1702, 0.1717, 0.051], ["Ga", 0.3326, 0.5001, 0.0522], ["Ga", 0.4959, 0.8315, 0.0508], ["Ga", 0.5025, 0.3359, 0.05], ["Ga", 0.6672, 0.6633, 0.0524], ["Ga", 0.8327, 0.0013, 0.0529], ["Ga", 0.6658, 0.1674, 0.0504], ["Ga", 0.836, 0.501, 0.0492], ["Ga", 0.0001, 0.829, 0.0518], ["Ga", 0.9988, 0.3328, 0.0523], ["N", 0.0, 0.5, 0.064], ["N", 0.1667, 0.8333, 0.064], ["N", 0.0, 0.0, 0.064], ["N", 0.1667, 0.3333, 0.064], ["N", 0.3333, 0.6667, 0.064], ["N", 0.3333, 0.1667, 0.064], ["N", 0.5, 0.5, 0.064], ["N", 0.6667, 0.8333, 0.064], ["N", 0.5, 0.0, 0.064], ["N", 0.6667, 0.3333, 0.064], ["N", 0.8333, 0.6667, 0.064], ["N", 0.8333, 0.1667, 0.064], ["Ga", 0.0, 0.5, 0.1028], ["Ga", 0.1667, 0.8333, 0.1028], ["Ga", 0.0, 0.0, 0.1028], ["Ga", 0.1667, 0.3333, 0.1028], ["Ga", 0.3333, 0.6667, 0.1028], ["Ga", 0.3333, 0.1667, 0.1028], ["Ga", 0.5, 0.5, 0.1028], ["Ga", 0.6667, 0.8333, 0.1028], ["Ga", 0.5, 0.0, 0.1028], ["Ga", 0.6667, 0.3333, 0.1028], ["Ga", 0.8333, 0.6667, 0.1028], ["Ga", 0.8333, 0.1667, 0.1028], ["N", 0.1667, 0.6667, 0.1154], ["N", 0.3333, 1.0, 0.1154], ["N", 0.1667, 0.1667, 0.1154], ["N", 0.3333, 0.5, 0.1154], ["N", 0.5, 0.8333, 0.1154], ["N", 0.5, 0.3333, 0.1154], ["N", 0.6667, 0.6667, 0.1154], ["N", 0.8333, 1.0, 0.1154], ["N", 0.6667, 0.1667, 0.1154], ["N", 0.8333, 0.5, 0.1154], ["N", 0.0, 0.8333, 0.1154], ["N", 1.0, 0.3333, 0.1154], ["Ga", 0.1667, 0.6667, 0.1541], ["Ga", 0.3333, 1.0, 0.1541], ["Ga", 0.1667, 0.1667, 0.1541], ["Ga", 0.3333, 0.5, 0.1541], ["Ga", 0.5, 0.8333, 0.1541], ["Ga", 0.5, 0.3333, 0.1541], ["Ga", 0.6667, 0.6667, 0.1541], ["Ga", 0.8333, 1.0, 0.1541], ["Ga", 0.6667, 0.1667, 0.1541], ["Ga", 0.8333, 0.5, 0.1541], ["Ga", 0.0, 0.8333, 0.1541], ["Ga", 1.0, 0.3333, 0.1541], ["N", 0.0, 0.5, 0.1668], ["N", 0.1667, 0.8333, 0.1668], ["N", 0.0, 0.0, 0.1668], ["N", 0.1667, 0.3333, 0.1668], ["N", 0.3333, 0.6667, 0.1668], ["N", 0.3333, 0.1667, 0.1668], ["N", 0.5, 0.5, 0.1668], ["N", 0.6667, 0.8333, 0.1668], ["N", 0.5, 0.0, 0.1668], ["N", 0.6667, 0.3333, 0.1668], ["N", 0.8333, 0.6667, 0.1668], ["N", 0.8333, 0.1667, 0.1668], ["Ga", 0.0, 0.5, 0.2055], ["Ga", 0.1667, 0.8333, 0.2055], ["Ga", 0.0, 0.0, 0.2055], ["Ga", 0.1667, 0.3333, 0.2055], ["Ga", 0.3333, 0.6667, 0.2055], ["Ga", 0.3333, 0.1667, 0.2055], ["Ga", 0.5, 0.5, 0.2055], ["Ga", 0.6667, 0.8333, 0.2055], ["Ga", 0.5, 0.0, 0.2055], ["Ga", 0.6667, 0.3333, 0.2055], ["Ga", 0.8333, 0.6667, 0.2055], ["Ga", 0.8333, 0.1667, 0.2055], ["N", 0.1667, 0.6667, 0.2182], ["N", 0.3333, 1.0, 0.2182], ["N", 0.1667, 0.1667, 0.2182], ["N", 0.3333, 0.5, 0.2182], ["N", 0.5, 0.8333, 0.2182], ["N", 0.5, 0.3333, 0.2182], ["N", 0.6667, 0.6667, 0.2182], ["N", 0.8333, 1.0, 0.2182], ["N", 0.6667, 0.1667, 0.2182], ["N", 0.8333, 0.5, 0.2182], ["N", 0.0, 0.8333, 0.2182], ["N", 1.0, 0.3333, 0.2182], ["H", 0.3333, 1.0, 0.2384], ["H", 0.1667, 0.1667, 0.2384], ["H", 0.3333, 0.5, 0.2384], ["H", 0.5, 0.8333, 0.2384], ["H", 0.6667, 0.6667, 0.2384], ["H", 0.6667, 0.1667, 0.2384], ["H", 0.8333, 0.5, 0.2384], ["H", 0.0, 0.8333, 0.2384], ["H", 1.0, 0.3333, 0.2384], ["Pr", 0.3361, 0.0097, 0.9408], ["Pr", 0.5746, 0.4698, 0.9427], ["O", 0.9368, 0.1934, 0.7812], ["N", 0.3744, 0.667, 0.5973], ["N", 0.6297, 0.3957, 0.5935], ["O", 0.5378, 0.8563, 0.7631], ["Pr", 0.7788, 0.6241, 0.8208], ["O", 0.407, 0.221, 0.8561], ["O", 0.3767, 0.9695, 0.8429], ["O", 0.3583, 0.205, 0.9618], ["O", 0.7574, 0.1298, 0.6526], ["O", 0.7748, 0.9148, 0.9165], ["Pr", 0.5804, 0.085, 0.7595], ["Pr", 0.2476, 0.4869, 0.9291], ["Pr", 0.8369, 0.3164, 0.8046], ["N", 0.6141, 0.1189, 0.8049], ["O", 0.1413, 0.9888, 0.8261], ["Pr", 0.5081, 0.1466, 0.6851], ["Be", 0.1208, 0.6766, 0.6489], ["Pr", 0.0182, 0.703, 0.7558], ["O", 0.7937, 0.2956, 0.8935], ["Pr", 0.0412, 0.8877, 0.6668], ["N", 0.9993, 0.9121, 0.7462], ["Pr", 0.4076, 0.8297, 0.8768], ["O", 0.4046, 0.436, 0.6679], ["O", 0.9718, 0.0701, 0.6798], ["Pr", 0.4108, 0.6383, 0.6543], ["Pr", 0.2066, 0.2459, 0.6867], ["Be", 0.5422, 0.7064, 0.6029], ["O", 0.5408, 0.0102, 0.5923], ["Pr", 0.7307, 0.9916, 0.6898], ["O", 0.4579, 0.5858, 0.7319], ["Be", 0.3918, 0.0738, 0.8648], ["Pr", 0.5776, 0.8212, 0.945], ["O", 0.1684, 0.1283, 0.6352], ["O", 0.703, 0.3617, 0.9604], ["O", 0.7812, 0.4285, 0.8418], ["Pr", 0.3438, 0.9827, 0.6164], ["O", 0.7339, 0.5638, 0.9081], ["Pr", 0.4144, 0.3338, 0.6218], ["N", 0.9524, 0.7462, 0.8529], ["N", 0.3775, 0.0476, 0.8958], ["N", 0.699, 0.3691, 0.7016], ["O", 0.9583, 0.4859, 0.5921], ["Be", 0.677, 0.991, 0.5951], ["O", 0.2125, 0.834, 0.6494], ["O", 0.2932, 0.128, 0.5902], ["O", 0.0028, 0.0053, 0.591], ["N", 0.6883, 0.8488, 0.5934], ["N", 0.4615, 0.2384, 0.7636], ["Pr", 0.1654, 0.7788, 0.8213], ["Be", 0.0318, 0.9138, 0.8489], ["N", 0.2765, 0.6562, 0.8441], ["Pr", 0.3757, 0.7467, 0.7274], ["O", 0.961, 0.6244, 0.6498], ["N", 0.4881, 0.1747, 0.6394], ["Pr", 0.6704, 0.7516, 0.7665], ["Pr", 0.8399, 0.1153, 0.8777], ["Pr", 0.9934, 0.4801, 0.866], ["O", 0.1884, 0.2357, 0.7329], ["Pr", 0.2562, 0.0469, 0.7402], ["Pr", 0.3826, 0.1417, 0.8115], ["Pr", 0.1459, 0.4847, 0.6092], ["O", 0.5551, 0.6047, 0.6235], ["Pr", 0.9773, 0.7202, 0.93], ["O", 0.8425, 0.1431, 0.9643], ["Pr", 0.3831, 0.4078, 0.7661], ["N", 0.5171, 0.5898, 0.7985], ["Be", 0.8947, 0.8299, 0.7218], ["Be", 0.8559, 0.8603, 0.6002], ["O", 0.8725, 0.8533, 0.6332], ["Pr", 0.5894, 0.8994, 0.8177], ["Pr", 0.6381, 0.5621, 0.7084], ["O", 0.4225, 0.9831, 0.7218], ["O", 0.1529, 0.8071, 0.9625], ["Pr", 0.9581, 0.0383, 0.9424], ["N", 0.461, 0.5913, 0.9671], ["O", 0.1025, 0.9684, 0.9224], ["O", 0.2661, 0.2901, 0.8073], ["O", 0.7479, 0.3352, 0.7547], ["N", 0.8179, 0.1454, 0.5945], ["N", 0.1803, 0.2995, 0.5963], ["Pr", 0.9445, 0.5343, 0.6927], ["O", 0.4052, 0.7145, 0.9167], ["O", 0.7617, 0.1597, 0.7211], ["Pr", 0.7594, 0.7715, 0.8781], ["O", 0.503, 0.8024, 0.685], ["O", 0.5011, 0.9668, 0.9626], ["O", 0.7591, 0.8419, 0.7199], ["O", 0.0493, 0.535, 0.9141], ["N", 0.9606, 0.276, 0.8428], ["O", 0.6604, 0.5254, 0.7528], ["Pr", 0.712, 0.2494, 0.6176], ["Pr", 0.9544, 0.105, 0.743], ["N", 0.6394, 0.8977, 0.8632], ["N", 0.1342, 0.4655, 0.9719], ["Pr", 0.7744, 0.6014, 0.6224], ["O", 0.1674, 0.5643, 0.6529], ["O", 0.2692, 0.0872, 0.6924], ["N", 0.8196, 0.7255, 0.9607], ["O", 0.3789, 0.3784, 0.912], ["O", 0.7888, 0.8789, 0.8058], ["O", 0.8645, 0.7318, 0.5877], ["Pr", 0.8761, 0.3337, 0.9361], ["Be", 0.7472, 0.296, 0.7249], ["O", 0.2301, 0.872, 0.7752], ["Pr", 0.3833, 0.503, 0.8345], ["Pr", 0.6278, 0.3763, 0.8761], ["Pr", 0.2255, 0.1596, 0.8915], ["O", 0.1253, 0.6272, 0.7249], ["O", 0.9553, 0.6007, 0.7972], ["Pr", 0.9322, 0.0941, 0.6302], ["Pr", 0.0228, 0.1249, 0.817], ["Be", 0.6255, 0.37, 0.7568], ["N", 0.9001, 0.7132, 0.7024], ["Be", 0.1575, 0.1351, 0.6019], ["O", 0.9897, 0.0133, 0.8646], ["O", 0.6068, 0.5602, 0.8557], ["O", 0.0362, 0.2304, 0.9154]]}, "definitions": "The barrier for holes is the channel's valence edge less the insulator's, and that for electrons is the insulator's conduction edge less the channel's. By our own rule, the glass's valence edge passes over one filled level for every 20 anions, which in oxides usually puts it 0.2 to 0.7 eV under the highest, and with nitrogen can put it further. Its conduction edge passes over up to as many empty levels that are spread over fewer than ten atoms.", "run_times": ["r²SCAN and HSE06 on the channel's crystal in our DFT code (4 atoms): 11 s on 16 vCPUs (Intel Xeon).", "melt, quench and vibrations of the glass with PET-MAD, 6 runs (100 atoms): 1,668 to 1,767 s each on 4 vCPUs (AMD EPYC).", "r²SCAN relaxation of the glass in our DFT code, 6 runs (100 atoms): 410 to 947 s each on 16 vCPUs (AMD EPYC, Intel Xeon).", "levels of the glass in our DFT code, once with HSE06 and twice with dielectric-dependent PBE0, 6 runs (100 atoms): 228 to 587 s each on 16 vCPUs (AMD EPYC, Intel Xeon).", "melt and quench of the insulator on the channel with PET-MAD, 10 runs (287 atoms): 1,075 to 1,785 s each on 16 vCPUs (AMD EPYC).", "r²SCAN relaxation of the stack in our DFT code, 10 runs (377 atoms): 597 to 1,697 s each on 16 vCPUs (AMD EPYC, Intel Xeon)."]}